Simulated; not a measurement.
{"material": "amorphous SiO₂/largely crystalline HfO₂ with an oxide layer of 75% Sm and 25% Rb", "family": "dipole layers between amorphous silica and largely crystalline hafnia", "design": {"dopant": "Rb", "codopant": "Sm", "share": 75}, "added_cations_1e14_per_cm2": {"Rb": 1.81, "Sm": 5.44}, "method": "Learned potentials made this structure. NEP89 quenched the two films, and PET-MAD relaxed them, and then, with every mass set to 25 u, melted the middle of the stack at 5000 K, held it at 3200 K for 4.5 ps, cooled it to 1400 K in 9 ps and then to 100 K, and relaxed it. r²SCAN in our DFT code at 500 eV (PAW, Γ point, dipole correction) then relaxed it for up to 12 steps, towards 0.12 eV/Å. Atoms tagged 0 stayed where the potentials put them, and those tagged 2 moved as one body. The undoped stacks' and crystalline oxides' values were calculated beforehand in our DFT code, with the same PAW files. A threshold shift is the vacuum step of a blank, which is the same stack with a layer of HfO₂, less this stack's. The learned potential is poor for open 4f shells, so it melted Y in place of Sm, and only the DFT relaxation tells the two apart. There Sm is trivalent, with its 4f electrons held in the core, so their levels are left out of the gap.", "check_against_measurements": "This method missed its check: for six elements, differences between mean shifts were 0.32 V off, where 0.25 was allowed and predicting no change gives 0.44. That supports a large change's direction, and not its size. The other quantities are unchecked. No measured shift was compared for Rb. No measured shift was compared for Sm.", "limits": "There is no silicon channel, gate metal or fixed charge, and the layer was put at the interface by hand. The potentials have no explicit long-range electrostatics. PET-MAD's energies favour large dipoles more than r²SCAN's do, so it probably exaggerates differences between layers. The slab's free faces can set its gap. The melt's height is fixed by an assumed volume for each oxide, which the added thickness mostly repeats.", "note": "This is one small glass. Its step scatters from glass to glass by 0.6 to 1.2 V, depending on the layer, so only the mean of many is a prediction. A state's shares are as our DFT code divides it among the atoms, and another division would give other shares.", "caution": "Some of these results are doubtful; see the notes after them.", "zero_of_the_shifts": "The blank only adds HfO₂ to HfO₂, which should shift nothing, yet its vacuum step lies 0.26 ± 0.05 V from that of the stack with no layer, for an unknown cause. So the zero of these shifts is unsure by about that much, and those from the blank were mostly more negative than the measured ones.", "threshold_shift_of_all_cells_V": {"mean": -0.799, "standard_error": 0.088, "cells": 126, "mean_from_the_stack_with_no_layer": -0.53}, "r2SCAN": {"vacuum_step_hafnia_less_silica_eV": -0.805, "slab_gap_eV": 4.073, "highest_filled_state_shares": {"Si": 0.01, "O": 0.95, "Hf": 0.03, "Sm": 0.01, "Rb": 0.0}, "lowest_empty_state_shares": {"Si": 0.03, "O": 0.51, "Hf": 0.34, "Sm": 0.05, "Rb": 0.07}, "threshold_shift_V": -0.614, "largest_force_left_eV_per_angstrom": 0.119, "dopants": {"Rb": {"effective_coordination_number": 5.72, "oxygen_bond_angstrom": 2.948, "share_of_its_oxygens_on_Si": 0.69, "share_of_its_oxygens_on_Hf": 0.46}, "Sm": {"effective_coordination_number": 5.58, "oxygen_bond_angstrom": 2.326, "share_of_its_oxygens_on_Si": 0.48, "share_of_its_oxygens_on_Hf": 0.69}}, "Si_O_Si_bridges": 41, "oxygens_on_one_Si": 15, "O_O_bonds": 0}, "structure_from_the_learned_potentials": {"cell_angstrom": [10.5, 10.5, 29.0], "elements": "Si O O Si Si Si Si O O Si Si O Si O O O O O O Si O O Si O O O O Si O Si O Si O O O O O O Si O O O Si O Si O Si Si O Si O Si Si O O Si O O O O O O O Si O Si O O O O O O O O O Hf Hf Hf O O O Hf O Hf O Hf O Hf Hf Hf O O O Hf O O Hf Hf O O Hf Hf O O O Hf O O Hf O O Hf O O O O O Hf Hf O O Hf O O Hf O O Hf Hf O O O O O O O O O O O Hf O O O O Sm Sm O Rb O Sm Sm O Sm O O Rb Sm O O O O", "tags": "000110000011010101110110011001011111011101001111100011011110010010101010121212222212222122112112112121211122111211212122112212222111211211211122111111111111111111", "positions_angstrom": [[0.76, 0.581, 5.75], [4.452, 4.374, 7.916], [8.65, 3.185, 6.64], [4.285, 5.908, 11.29], [9.972, 4.532, 10.454], [4.683, 7.5, 6.45], [5.706, 1.906, 5.843], [0.191, 9.733, 6.457], [2.17, 0.05, 5.098], [8.631, 1.666, 6.05], [6.965, 7.16, 10.754], [1.607, 8.274, 9.111], [9.533, 9.768, 7.6], [2.658, 1.918, 11.829], [4.379, 6.017, 5.837], [0.757, 3.608, 10.836], [1.183, 1.844, 6.676], [1.882, 10.279, 10.704], [8.983, 4.237, 11.833], [7.084, 7.532, 17.349], [5.341, 3.475, 5.578], [5.778, 10.325, 9.299], [8.706, 4.621, 13.487], [3.704, 10.429, 7.353], [3.813, 7.754, 7.806], [4.415, 10.425, 11.546], [10.359, 6.101, 10.519], [9.352, 4.511, 7.243], [2.787, 3.875, 5.94], [1.241, 2.702, 12.115], [4.206, 8.718, 5.46], [9.683, 3.136, 15.933], [10.362, 10.231, 8.905], [7.015, 0.495, 11.756], [6.21, 6.865, 18.847], [6.725, 9.104, 17.72], [7.197, 1.58, 5.3], [6.26, 8.569, 11.126], [3.167, 4.456, 8.94], [5.91, 6.007, 11.177], [8.646, 0.603, 7.293], [3.739, 4.567, 10.469], [1.56, 3.396, 6.887], [2.054, 3.38, 8.432], [2.871, 7.297, 9.022], [0.103, 1.646, 12.503], [9.947, 7.327, 11.508], [3.179, 0.745, 10.868], [2.339, 5.827, 8.662], [7.62, 7.162, 7.599], [9.89, 1.242, 5.057], [4.726, 0.668, 8.383], [5.939, 10.152, 10.928], [1.757, 3.682, 13.327], [8.622, 8.436, 7.596], [0.789, 9.404, 9.905], [7.261, 6.942, 9.174], [3.735, 1.364, 9.478], [3.878, 5.937, 12.856], [9.582, 4.357, 8.839], [0.354, 4.46, 6.608], [10.134, 8.796, 10.851], [4.675, 0.869, 5.123], [4.265, 4.461, 6.292], [8.316, 7.137, 11.688], [3.661, 10.243, 5.728], [3.645, 7.189, 10.458], [8.454, 5.859, 7.014], [0.478, 7.39, 12.705], [5.608, 1.663, 7.46], [7.192, 5.027, 13.768], [6.298, 7.531, 6.712], [10.066, 5.272, 20.248], [6.516, 1.522, 23.94], [4.694, 0.184, 18.356], [5.078, 1.521, 22.415], [5.094, 1.795, 16.909], [10.334, 5.016, 22.41], [6.19, 10.27, 22.128], [8.961, 5.015, 23.879], [3.664, 6.776, 21.935], [10.328, 1.52, 22.412], [9.882, 5.51, 14.162], [5.076, 8.522, 22.42], [3.662, 10.274, 21.932], [7.664, 10.269, 23.512], [8.923, 3.261, 21.927], [0.947, 6.689, 19.841], [7.666, 6.769, 23.513], [7.667, 3.266, 23.51], [3.02, 1.648, 16.419], [7.569, 4.546, 19.829], [3.705, 8.526, 23.892], [2.721, 3.186, 15.131], [5.014, 5.031, 20.37], [8.916, 6.771, 21.928], [3.215, 10.022, 19.533], [6.313, 10.079, 19.536], [1.264, 8.521, 23.94], [7.741, 8.722, 20.16], [2.414, 6.771, 23.517], [5.89, 3.34, 19.633], [6.199, 3.269, 22.119], [10.074, 1.434, 20.233], [2.977, 5.075, 15.388], [9.365, 10.115, 19.739], [0.95, 3.268, 22.12], [6.522, 5.017, 23.94], [8.237, 10.375, 16.625], [3.817, 6.865, 17.615], [2.515, 8.041, 19.566], [2.415, 3.268, 23.514], [4.055, 3.148, 18.66], [10.405, 8.408, 20.334], [0.943, 6.77, 22.126], [2.289, 1.229, 19.722], [0.941, 10.272, 22.126], [7.908, 6.56, 19.971], [2.411, 10.272, 23.516], [8.957, 8.521, 23.883], [5.592, 1.473, 20.385], [4.243, 6.746, 19.549], [3.706, 1.521, 23.889], [3.672, 3.267, 21.931], [2.52, 3.307, 19.837], [6.191, 6.772, 22.129], [1.27, 5.018, 23.94], [10.328, 8.521, 22.412], [5.082, 5.018, 22.416], [2.253, 9.775, 17.703], [8.867, 0.071, 14.697], [4.856, 8.691, 20.272], [8.913, 10.271, 21.926], [2.475, 5.381, 19.887], [7.836, 0.667, 18.884], [6.517, 8.52, 23.943], [9.99, 10.041, 17.833], [9.38, 4.452, 16.806], [1.264, 1.524, 23.941], [6.484, 2.917, 17.831], [2.213, 7.852, 17.178], [0.974, 3.236, 18.634], [3.71, 5.02, 23.885], [8.956, 1.516, 23.885], [0.697, 6.802, 17.893], [9.302, 3.321, 19.099], [1.699, 5.977, 13.768], [4.805, 3.131, 15.28], [6.39, 8.816, 14.111], [8.915, 3.161, 14.402], [9.738, 6.605, 16.21], [5.349, 5.235, 14.942], [8.479, 6.841, 18.097], [1.101, 1.243, 17.58], [1.354, 7.489, 15.416], [9.283, 1.886, 16.905], [1.045, 9.828, 13.812], [8.565, 1.325, 13.093], [6.445, 0.684, 16.036], [0.776, 2.823, 15.725], [6.306, 6.659, 16.209], [8.282, 8.28, 16.132]]}, "structure_after_r2SCAN": {"cell_angstrom": [10.5, 10.5, 29.0], "elements": "Si O O Si Si Si Si O O Si Si O Si O O O O O O Si O O Si O O O O Si O Si O Si O O O O O O Si O O O Si O Si O Si Si O Si O Si Si O O Si O O O O O O O Si O Si O O O O O O O O O Hf Hf Hf O O O Hf O Hf O Hf O Hf Hf Hf O O O Hf O O Hf Hf O O Hf Hf O O O Hf O O Hf O O Hf O O O O O Hf Hf O O Hf O O Hf O O Hf Hf O O O O O O O O O O O Hf O O O O Sm Sm O Rb O Sm Sm O Sm O O Rb Sm O O O O", "tags": "000110000011010101110110011001011111011101001111100011011110010010101010121212222212222122112112112121211122111211212122112212222111211211211122111111111111111111", "positions_angstrom": [[0.76, 0.581, 5.75], [4.452, 4.374, 7.916], [8.65, 3.185, 6.64], [4.171, 5.88, 11.222], [9.914, 4.328, 10.453], [4.683, 7.5, 6.45], [5.706, 1.906, 5.843], [0.191, 9.733, 6.457], [2.17, 0.05, 5.098], [8.631, 1.666, 6.05], [6.877, 7.018, 10.689], [1.538, 8.234, 8.919], [9.533, 9.768, 7.6], [2.611, 1.734, 11.782], [4.379, 6.017, 5.837], [0.622, 3.282, 10.712], [1.183, 1.844, 6.676], [1.822, 10.084, 10.666], [8.766, 3.943, 11.613], [6.627, 7.279, 17.144], [5.341, 3.475, 5.578], [5.71, 10.168, 9.185], [8.427, 4.366, 13.226], [3.704, 10.429, 7.353], [3.813, 7.754, 7.806], [4.319, 10.182, 11.455], [10.48, 5.811, 10.878], [9.352, 4.511, 7.243], [2.787, 3.875, 5.94], [1.136, 2.418, 11.992], [4.206, 8.718, 5.46], [9.269, 2.91, 15.723], [10.327, 10.246, 8.919], [6.863, 0.408, 11.532], [5.757, 6.577, 18.616], [6.247, 8.842, 17.504], [7.197, 1.58, 5.3], [6.196, 8.425, 11.064], [3.146, 4.456, 8.907], [5.783, 5.896, 11.058], [8.646, 0.603, 7.293], [3.614, 4.531, 10.454], [1.56, 3.396, 6.887], [2.054, 3.38, 8.432], [2.81, 7.275, 8.947], [0.081, 1.293, 12.376], [9.826, 7.195, 11.513], [3.114, 0.563, 10.819], [2.314, 5.806, 8.563], [7.62, 7.162, 7.599], [9.89, 1.242, 5.057], [4.726, 0.668, 8.383], [5.828, 9.977, 10.803], [1.528, 3.455, 13.184], [8.622, 8.436, 7.596], [0.714, 9.272, 9.823], [7.219, 6.858, 9.125], [3.725, 1.292, 9.499], [3.746, 5.918, 12.772], [9.582, 4.357, 8.839], [0.354, 4.46, 6.608], [10.016, 8.472, 10.54], [4.675, 0.869, 5.123], [4.265, 4.461, 6.292], [8.218, 6.908, 11.593], [3.661, 10.243, 5.728], [3.516, 7.167, 10.417], [8.454, 5.859, 7.014], [0.162, 7.587, 12.788], [5.608, 1.663, 7.46], [6.928, 4.79, 13.494], [6.298, 7.531, 6.712], [9.533, 4.989, 19.978], [6.007, 1.194, 23.681], [4.239, -0.11, 18.103], [4.569, 1.193, 22.155], [4.653, 1.462, 16.654], [9.824, 4.688, 22.151], [5.681, 9.942, 21.868], [8.452, 4.687, 23.619], [3.155, 6.448, 21.676], [9.819, 1.192, 22.152], [9.612, 5.288, 13.81], [4.567, 8.194, 22.161], [3.153, 9.946, 21.672], [7.154, 9.941, 23.253], [8.414, 2.932, 21.668], [0.463, 6.353, 19.585], [7.157, 6.44, 23.253], [7.158, 2.937, 23.251], [2.597, 1.274, 16.101], [7.018, 4.27, 19.608], [3.196, 8.198, 23.633], [2.308, 2.99, 15.025], [4.482, 4.693, 20.111], [8.407, 6.442, 21.668], [2.768, 9.713, 19.286], [5.852, 9.791, 19.305], [0.755, 8.193, 23.68], [7.262, 8.422, 19.918], [1.904, 6.442, 23.257], [5.376, 3.029, 19.375], [5.69, 2.941, 21.86], [9.646, 1.068, 19.988], [2.593, 4.885, 15.21], [8.891, 9.772, 19.502], [0.441, 2.94, 21.86], [6.013, 4.688, 23.681], [7.797, 10.099, 16.402], [3.405, 6.511, 17.406], [2.044, 7.712, 19.324], [1.906, 2.94, 23.254], [3.569, 2.847, 18.361], [9.912, 8.066, 20.076], [0.434, 6.442, 21.867], [1.864, 0.925, 19.484], [0.432, 9.943, 21.866], [7.466, 6.251, 19.721], [1.902, 9.944, 23.257], [8.448, 8.192, 23.623], [5.079, 1.16, 20.131], [3.793, 6.436, 19.325], [3.197, 1.193, 23.629], [3.162, 2.939, 21.672], [2.058, 3.01, 19.594], [5.682, 6.443, 21.869], [0.761, 4.69, 23.68], [9.818, 8.193, 22.153], [4.573, 4.69, 22.156], [1.837, 9.45, 17.467], [8.66, -0.215, 14.599], [4.385, 8.397, 20.018], [8.404, 9.943, 21.666], [1.99, 5.066, 19.655], [7.387, 0.392, 18.672], [6.008, 8.192, 23.683], [9.514, 9.707, 17.597], [8.905, 4.241, 16.522], [0.755, 1.196, 23.682], [6.051, 2.57, 17.617], [1.813, 7.516, 17.011], [0.503, 2.963, 18.433], [3.201, 4.691, 23.625], [8.447, 1.187, 23.626], [0.26, 6.476, 17.64], [8.727, 2.939, 18.854], [1.413, 5.84, 13.489], [4.371, 2.85, 15.105], [5.735, 8.628, 14.006], [8.608, 2.932, 14.16], [9.309, 6.434, 15.883], [4.999, 4.969, 14.677], [8.027, 6.6, 17.848], [0.641, 0.934, 17.359], [1.037, 7.268, 15.228], [8.813, 1.66, 16.67], [1.091, 9.792, 14.027], [8.466, 1.013, 12.899], [6.012, 0.392, 15.739], [0.36, 2.6, 15.544], [5.862, 6.433, 15.99], [7.764, 8.063, 15.876]]}, "notes_on_the_results": {"known_limit": "Where our DFT code holds a lanthanide's 4f shell in the core, it uses pslibrary's PAW files with an added f projector. That projector was set by agreement with VASP, so a repeat in VASP isn't wholly independent. "}, "run_times": ["melt and quench of 2 cells with the learned potential PET-MAD, 64 runs (162 atoms): 2,104 to 6,999 s each on 4 vCPUs (AMD EPYC, Intel Xeon).", "r²SCAN relaxation in our DFT code, 127 runs (162 atoms): 196 to 1,359 s each on 16 vCPUs (AMD EPYC, Intel Xeon).", "HSE06 single point in our DFT code, 4 runs (162 atoms): 490 to 1,117 s each on 16 vCPUs (AMD EPYC, Intel Xeon)."]}